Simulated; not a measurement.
{"formula": "C4H4Mo2N2O6", "space_group": "Pbca", "property": "relaxed structure and formation energy", "method": {"name": "r²SCAN+rVV10", "program": "dft", "known_error": "On molecular and organic crystals with hydrogen in our tests, none with a Hubbard U, it put 14 formation energies 0.1 eV per atom below their measured enthalpies, and made volumes 5% too small, on average. Its competing phases and elements may have used any of our builds. Put on one zero, their energies agreed within 0.13 meV per atom in nine of ten, but about one magnetic run in fifty ended in another state."}, "notes": ["A learned potential took the relaxation's first steps, and DFT finished it. No distortion of lower symmetry was looked for, except any that an order of spins or orbitals brings, so the crystal may be unstable against one.", "The hull is built from a list of measured and predicted phases of these elements, in the same method. Most of those were relaxed by a learned potential and then loosely by DFT, which in a few left the potential's cell as it was.", "In our tests the cohesive energies of 22 transition metals missed by 0.4 eV per atom on average, and a compound carries its elements' errors in proportion.", "The formation energy leaves out zero-point energy, which matters with so much hydrogen.", "An organic compound can lie far above the hull and still keep, since its bonds change only over high barriers.", "The groups are judged by their atoms' distances, and leave out bonds to metals.", "A label such as C1 counts that element's sites, in the structure's order.", "The formation energy is relative to bcc Mo, graphite, O₂ molecules, N₂ molecules and H₂ molecules.", "Our list of phases has no other structure of this formula, so none was compared.", "The gap in r²SCAN+rVV10 is typically 20 to 30% too narrow, by our tests."], "structure": {"cell": {"a": 7.395, "b": 13.914, "c": 7.64}, "sites": [["Mo", "8c", 0.0527, 0.2265, 0.034], ["C", "8c", 0.0905, 0.5518, 0.8813], ["C", "8c", 0.1216, 0.0459, 0.4011], ["O", "8c", 0.0436, 0.2473, 0.2629], ["O", "8c", 0.0556, 0.1049, 0.0187], ["O", "8c", 0.2052, 0.7454, 0.4999], ["N", "8c", 0.0306, 0.0974, 0.5192], ["H", "8c", 0.1633, 0.594, 0.7852], ["H", "8c", 0.2211, 0.0831, 0.3224]], "relaxed_in": "r²SCAN+rVV10", "before_relaxation": {"source": "a measured one from the Crystallography Open Database", "space_group": "Pbca", "cell": {"a": 7.39, "b": 14.04, "c": 7.566}, "sites": [["Mo", "8c", 0.0441, 0.228, 0.0315], ["C", "8c", 0.0961, 0.5506, 0.884], ["C", "8c", 0.1193, 0.046, 0.3998], ["O", "8c", 0.0276, 0.247, 0.2602], ["O", "8c", 0.0367, 0.1086, 0.0142], ["O", "8c", 0.2188, 0.7482, 0.5002], ["N", "8c", 0.0231, 0.0982, 0.5163], ["H", "8c", 0.1651, 0.5838, 0.8018], ["H", "8c", 0.2038, 0.0763, 0.3281]]}}, "values": {"formation_energy_eV_per_atom": -0.921, "energy_above_hull_meV_per_atom": 180, "cohesive_energy_eV_per_atom": 5.3, "band_gap_eV": 1.29, "gap_is_direct": true, "least_direct_gap_eV": 1.29, "density_g_per_cm3": 3.11, "volume_Å3_per_atom": 10.92, "magnetic_order": "none", "covalent_groups_of_non_metals_per_formula_unit": {"C4H4N2": 1}, "dimensions_of_bonding": 3, "is_polar": false, "nearest_neighbours_Å": {"C–H": 1.08, "C–N": 1.33, "Mo–O": 1.7}, "neighbours": {"Mo": "5 O at 1.70 to 2.10 Å and 1 N at 2.46 Å [MoO₅N octahedron, uneven bonds, angles 77 to 103°]", "C1 and C2": "1 H at 1.08 Å, 1 N at 1.33 to 1.34 Å and 1 C at 1.39 Å (N–C–C 121°)", "O1": "2 Mo at 1.77 and 2.10 Å (176° apart)", "O2": "1 Mo at 1.70 Å", "O3": "2 Mo at 1.85 and 1.94 Å (176° apart)", "N": "2 C at 1.33 and 1.34 Å (118° apart) and 1 Mo at 2.46 Å", "H1 and H2": "1 C at 1.08 Å"}, "shortest_distances_of_other_pairs_Å": {"Mo–Mo": 3.79}, "lowest_mixture_of_other_formulas": [{"formula": "MoO2", "space_group": "P2_1/c", "share_of_atoms": 0.333, "formation_energy_eV_per_atom": -2.156, "structure_is_from": "the Materials Project"}, {"formula": "NH4HCO3", "space_group": "Pccn", "share_of_atoms": 0.278, "formation_energy_eV_per_atom": -0.965, "structure_is_from": "the Materials Project"}, {"formula": "C", "share_of_atoms": 0.181}, {"formula": "NH4CH2O2N", "space_group": "Ibam", "share_of_atoms": 0.153, "formation_energy_eV_per_atom": -0.731, "structure_is_from": "the Materials Project"}, {"formula": "N2", "space_group": "P4_2/mnm", "share_of_atoms": 0.056, "formation_energy_eV_per_atom": -0.047, "structure_is_from": "the Materials Project"}], "energy_above_that_mixture_meV_per_atom": 180}, "measured": ["Measured at an unlisted temperature: a = 7.390 Å, b = 14.040 Å and c = 7.566 Å (Liang et al., Acta Crystallographica E, 2001; COD 2200108). The relaxed volume is 0.1% larger. In the measured cell, the relaxed fractional coordinates put every atom within 0.20 Å of its measured place.", "Measured: volume 10.90 Å³/atom (293 K, diffraction)."], "notes_on_the_results": {"notes": ["Through its 5 O and 1 N, Mo shares corners with 4 Mo (Mo–O–Mo 176°). That count leaves out C.", "The relaxed crystal is itself among the listed phases, and the Materials Project or the COD lists a sample in its space group.", "No moments survive from a start with parallel spins.", "The band gap is direct, at Γ."]}, "run_times": {"relaxation_and_ground_state": ["The learned potential PET-MAD, first guess at the structure, which DFT may not use (72 atoms): 33 s on 4 vCPUs (AMD EPYC).", "r²SCAN+rVV10 single point, 2 runs (72 atoms): 17 s (48 k-points) and 25 s (18 k-points, spin-polarised) on 16 vCPUs (AMD EPYC).", "r²SCAN+rVV10 relaxation (72 atoms, 18 k-points, 8 steps): 25 s on 16 vCPUs (AMD EPYC).", "r²SCAN+rVV10 single point with band energies, 2 runs (72 atoms, 18 k-points): 12 s (bands at 4 k-points) and 19 s (bands at 22 k-points) on 16 vCPUs (AMD EPYC).", "Together these used 28 vCPU-minutes."]}}